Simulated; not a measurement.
{"step": "MoOI3* → MoOI2* + I*", "face": "Mo(110)", "about": "Part of a network of reactions for the thermal atomic layer deposition of Mo on itself. The slab was cut from the crystal at rev-vdW-DF2's lattice (a = 3.149 Å), and is 6.7 Å thick, with its lowest 50% of atoms held. In rev-vdW-DF2's tests of this slab with Cl, CO and an adatom, a finer k-mesh than the energies' moved an energy of adsorption by up to 0.03 eV (1.5%), a wider cell (where the site was the same) by 0.02 eV (0.8%), and more held layers by 0.02 eV (0.9%), where the percentages are of those energies' mean size. ", "method": "Plane-wave PAW DFT in our DFT code. rev-vdW-DF2 made the structures and vibrations, from starts that learned potentials proposed, and r²SCAN+rVV10, optB88-vdW and RPBE are single points on those structures. optB88-vdW is close kin to rev-vdW-DF2, so their agreement shows little, and RPBE has no dispersion, so it binds large fragments too weakly. A star marks what is adsorbed. Each fragment is alone in its cell on a clean face, where a film that grows is crowded and rough. Energies are electronic, with no zero-point energy unless they say so. The slab is Mo64, with its lowest 32 atoms held, in a cell of 1.12 nm² by 22.5 Å, with a dipole correction. Its k-mesh is 2×2 shifted for structures and 3×3 for energies, which are extrapolated from a Gaussian smearing of 0.2 eV. Each energy had a search for lower electronic states. rev-vdW-DF2's also tested for a magnet, and the other methods have spin only where it found one. Wavenumbers are with the slab held still, so by the reduced mass the stretch of a bond to one of its atoms is too low, by up to about half where that atom is much the lighter. Reactants and products are each at their lowest found, and apart, from runs that aren't among those timed here. Atoms count as bonded within 1.22 times the sum of their covalent radii plus 0.1 Å, and hollows of different stacking aren't told apart.", "search": "The learned potential PET-MAD began 18 scans and 40 guesses with the bonds half made, and refined the lowest, which it also tried at 24 other places. Another learned potential climbed from 32 copies of the lowest tops. DFT tried 4 of the lowest paths, and a lower one may exist. Moves between sites and conformers are taken to be faster than the step. One calculator jumped between all these structures, which is the likely cause of any warning on its trajectory's energy.", "known_errors": ["Against 15 barriers of small molecules on Ru, Rh, Ir and NiAl, derived from measurements (three are those of functionals that match molecular beams, one of them RPBE), the mean absolute error was 0.41 eV (46% of the mean size) in rev-vdW-DF2, 0.50 (55%) in r²SCAN+rVV10, 0.35 (39%) in optB88-vdW and 0.16 (18%) in RPBE. On average rev-vdW-DF2 put the 7 from the gas 0.56 eV (77%) too low, the 5 splittings on the surface 0.29 eV (31%) too low and the 3 recombinations 0.28 eV (22%) too high. In rev-vdW-DF2, 29 differences between them of over 0.2 eV (0.87 on average) were 58% off, and 86% had the right sign. So rev-vdW-DF2 missed our pass mark (0.2 eV and 25%, with differences under 50% off and 85% right in sign). RPBE met it. Trends between faces are barely tested. No measured case had a halogen, a precursor or a large ligand, or was on Mo or a silicide.", "In all 26 whole reactions that were checked against tabulated enthalpies (of metal halides, carbonyls and RuO₄), all four methods put the way from the gaseous precursor to the film too far uphill, by a mean 1.6 to 1.9 eV a molecule (47% to 57% of the mean size). Their spread doesn't show this error, and how it's shared among the steps is unknown.", "A random 162 steps were searched again on PET-MAD alone, about three times as hard and from another seed. In rev-vdW-DF2 its top was over 0.1 eV lower (about 14% of a typical barrier) in 24, and that much higher in 11. Only 10 of the lower ones were converged saddles that lead to the products, and those were at most 0.5 eV lower.", "As a test of the program alone, VASP made r²SCAN+rVV10 single points on the same structures for 1099 steps of smaller fragments without spin. Its barriers differed from our DFT code's by a mean 0.004 eV (0.6% of their mean size), and by at most 0.03."], "outcome": "The top is a saddle that was converged on DFT's forces, with a negative curvature along its mode. DFT relaxations from its two sides gave the structures before and after it. Those could stop at 0.05 eV/Å, so either may be a shelf and no true minimum.", "top_above_the_reactants_eV": {"rev-vdW-DF2": 0.21, "r²SCAN+rVV10": 0.27, "optB88-vdW": 0.19, "RPBE": 0.15, "range": "0.12 eV, 59% of their mean size (0.08 eV without RPBE)"}, "reaction_energy_eV": {"rev-vdW-DF2": -0.24, "r²SCAN+rVV10": -0.24, "optB88-vdW": -0.25, "RPBE": -0.32, "range": "0.08 eV, 30% of their mean size (0.01 eV without RPBE)", "signs": "agree"}, "rates": {"about": "By transition-state theory, at kT/h over the highest in free energy of the top and the two sides, with no tunnelling, diffusion or count of equivalent paths. Where two fragments meet, a constant is per site, and is to be multiplied by both coverages. The adsorbate's atoms vibrate harmonically on a rigid slab, with imaginary modes and those under 50 cm⁻¹ raised to that, which understates the entropy of what is loosely bound.", "°C": [200, 300, 400], "forward": {"rev-vdW-DF2_zero_point_change_to_the_top_eV": 0.0, "rev-vdW-DF2_prefactor_over_the_top_at_300_°C_per_s": "2.5e+12", "log10_rate_constant_per_s": {"rev-vdW-DF2": [10.2, 10.6, 10.9], "r²SCAN+rVV10": [9.5, 10.0, 10.4], "optB88-vdW": [10.4, 10.8, 11.0], "RPBE": [10.8, 11.1, 11.3], "range": [1.3, 1.1, 0.9], "range_without_RPBE": [0.9, 0.8, 0.6]}}, "backward": {"rev-vdW-DF2_zero_point_change_to_the_top_eV": -0.01, "rev-vdW-DF2_prefactor_over_the_top_at_300_°C_per_s": "3.2e+12", "log10_rate_constant_per_s": {"rev-vdW-DF2": [7.8, 8.6, 9.2], "r²SCAN+rVV10": [7.1, 8.1, 8.7], "optB88-vdW": [7.9, 8.7, 9.3], "RPBE": [7.4, 8.3, 9.0], "range": [0.8, 0.6, 0.6], "range_without_RPBE": [0.8, 0.6, 0.6]}}}, "in_rev-vdW-DF2": {"apart": {"MoOI3*": "Mo to 4 Mo; I to 3 Mo (×3); O to 3 Mo", "MoOI2*": "Mo to 4 Mo; I to 3 Mo (×2); O to 3 Mo", "I*": "I to 3 Mo"}, "along_the_path": {"before": {"eV_against_the_top_on_the_structures_mesh": -0.19, "parting_Mo1–I2_Å": 2.88, "bonded": "Mo to 4 Mo; I to 2 Mo; I to 3 Mo (×2); O to 3 Mo"}, "top": {"eV_against_the_top_on_the_structures_mesh": 0.0, "parting_Mo1–I2_Å": 3.12, "bonded": "Mo to 4 Mo; I to 3 Mo (×2); I to 1 Mo; O to 3 Mo"}, "after": {"eV_against_the_top_on_the_structures_mesh": -0.28, "parting_Mo1–I2_Å": 3.68, "bonded": "Mo to 4 Mo; I to 3 Mo (×2); I to 1 Mo; O to 3 Mo"}}, "at_the_top": {"bonds_to_the_slab_Å": {"Mo1–Mo(s)": [2.4, 2.62, 2.77, 3.15], "I2–Mo(s)": [2.81, 2.94, 3.06], "I3–Mo(s)": [2.85], "I4–Mo(s)": [2.9, 2.96, 2.98], "O5–Mo(s)": [2.08, 2.14, 2.19]}, "own_bonds_Å": {"Mo1–I2": 3.12, "Mo1–I3": 2.83, "Mo1–I4": 3.03, "Mo1–O5": 2.12}, "bader_charge_e": -1.76, "bader_charges_e": {"Mo1": 0.55, "I2": -0.39, "I3": -0.41, "I4": -0.4, "O5": -1.11}, "work_function_eV": {"clean": 4.84, "with_it": 4.34}, "d_band_centre_of_the_bonded_atoms_when_clean_eV": -0.21, "largest_move_of_a_slab_atom_Å": 0.13, "wavenumbers_cm-1": "32i 25 48 52 63 80 84 104 109 126 151 193 338 364 447", "structure_Å": "Mo1 0.00 0.00 1.92; I2 0.75 2.98 2.44; I3 -2.59 0.70 2.81; I4 2.96 -0.35 2.49; O5 0.02 -2.05 1.39; Mo(s) 1.56 -1.35 0.07; Mo(s) 0.60 1.33 0.01; Mo(s) -1.32 -1.23 0.03; Mo(s) -2.17 1.33 0.06; Mo(s) -0.36 3.93 0.04; Mo(s) 2.43 3.84 0.03; Mo(s) 4.23 -1.31 0.06; Mo(s) 3.34 1.28 0.03; Mo(s) -0.28 -3.80 0.10"}}, "run_times": ["a search for a fragment's poses with the learned potential PET-MAD (69 atoms): 426 s on 16 vCPUs (AMD EPYC).", "a search for a step's saddles with the learned potential PET-MAD (69 atoms): 588 s on 16 vCPUs (AMD EPYC).", "rev-vdW-DF2 search for a saddle and its ends in our DFT code, with the learned potential PET-MAD choosing the steps, 2 runs (69 atoms): 370 to 1,831 s each on 16 vCPUs (AMD EPYC).", "rev-vdW-DF2 relaxation of a slab in our DFT code (64 atoms): 29 s on 16 vCPUs (AMD EPYC).", "rev-vdW-DF2 single point on a slab in our DFT code, with a search for lower electronic states, 3 runs (64 to 69 atoms): 19 to 368 s each on 16 vCPUs (AMD EPYC).", "r²SCAN+rVV10 single point on a slab in our DFT code, with a search for lower electronic states, 2 runs (64 to 69 atoms): 123 to 195 s each on 16 vCPUs (AMD EPYC).", "optB88-vdW single point on a slab in our DFT code, with a search for lower electronic states, 2 runs (64 to 69 atoms): 37 to 65 s each on 16 vCPUs (AMD EPYC).", "RPBE single point on a slab in our DFT code, with a search for lower electronic states, 2 runs (64 to 69 atoms): 32 to 63 s each on 16 vCPUs (AMD EPYC).", "searches for saddles and their ends with a learned potential, and not DFT (69 atoms): 15 s on one shared H100.", "rev-vdW-DF2 force constants of an adsorbate by finite differences in our DFT code (69 atoms): 549 s on 16 vCPUs (AMD EPYC)."]}